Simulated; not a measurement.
{"formula": "Y3Ga4Si2", "space_group": "C2/m", "property": "Bader charges", "method": {"name": "r²SCAN, with Bader's analysis of the density", "program": "our DFT code", "known_error": "In our tests on over 100 crystals, our DFT code's and VASP's mean charges of an element differed by 0.01 e in the median, and by about 0.3 e at most, in perchlorates, where our DFT code's match a calculation with all the electrons."}, "notes": ["A Bader charge is not an oxidation state: in a salt it's usually smaller, and in an alloy it also counts how the atoms share the space.", "Our own script averages the atoms' charges, and gives any maximum of the density on a bond between two like atoms of a non-metal or metalloid to those atoms.", "Electrons between the atoms, as in an electride, count as an atom's unless the density has a maximum there."], "values": {"mean_charges_e": {"Y": 1.6, "Ga": -0.72, "Si": -0.97}, "mean_basin_volumes_Å3": {"Y": 16.5, "Ga": 21.0, "Si": 23.1}}, "structure": {"cell": {"a": 10.848, "b": 4.113, "c": 8.203, "beta": 100.95}, "sites": [["Y", "2a", 0, 0, 0], ["Y", "4i", 0.3326, 0, 0.3353], ["Ga", "4i", 0.0549, 0, 0.3869], ["Ga", "4i", 0.2746, 0, 0.9411], ["Si", "4i", 0.3897, 0, 0.7238]], "relaxed_in": "r²SCAN", "starting_structure": "a calculated one from the Alexandria database"}, "ground_state": {"method": "r²SCAN", "program": "our DFT code", "energy_above_hull_meV_per_atom": 2, "magnetic_order": "none"}, "run_times": {"this_property": ["Our DFT code, r²SCAN single point with Bader charges (9 atoms, 576 k-points): 15 s on 16 vCPUs (AMD EPYC)."]}}